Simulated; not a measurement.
{"formula": "Ba6Bi2PTe", "space_group": "P2_1/c", "property": "orbital make-up of the electronic states", "method": {"name": "r²SCAN+rVV10, with Löwdin's projections of the states", "program": "our DFT code", "known_error": "In our tests on 61 crystals, our DFT code and VASP agreed within 0.05 eV on a centre and 1 point on a share nine times in ten, but another choice of orbitals often changes a share by 10 to 60% of itself, and typically moves a centre by 0.1 eV, or by 0.3 for an early metal's d and 0.7 for a metal's p."}, "notes": ["Our DFT code projects the states on free atoms' orbitals, made orthogonal by Löwdin's method, and our own script averages over energy, so counts and shares are approximate.", "A shell's centre is the mean energy of the middle 80% of its filled states, over all its element's atoms, and its marks are the means around their 10% and 90% points. Its count includes its share of the bonds, so a formally empty shell has one too.", "Energies are from the Fermi level, and states are counted down to −17 eV. A shell may have gaps between its marks, so its centre is a mean and needn't be a level. Weight in a distant band can pull a mark far out, and the centre too.", "Densities of states are of both spins, and are converged to about 5%, except beside narrow peaks and in dips. Those at the Fermi level are averaged over about 0.1 eV, so beside a steep edge they take in its tail.", "The rest of the states lies in shells that aren't named, such as most elements' outer s, or in no orbital, as between the atoms. Most metals' empty p shells aren't projected on, so their neighbours' counts and shares take in part of that weight.", "The empty d shell of Ba is projected on for the shares, and not for the counts.", "The d shell of Ba is wide enough to take in part of the neighbours' states, so its weight at the Fermi level can be too high.", "These states are calculated without spin–orbit coupling, which would split Ba 5p, Bi 6p and Te 5p."], "caution": "The crystal's structure or ground state is in some doubt; see the notes after the results.", "values": {"filled_shells": {"Ba 5p": {"electrons_per_atom": 6.0, "centre_eV": -14.53, "lower_mark_eV": -14.8, "upper_mark_eV": -14.3}, "Bi 6s": {"electrons_per_atom": 1.9, "centre_eV": -10.37, "lower_mark_eV": -10.6, "upper_mark_eV": -10.3}, "Bi 6p": {"electrons_per_atom": 4.9, "centre_eV": -1.83, "lower_mark_eV": -2.5, "upper_mark_eV": -1.5}, "P 3p": {"electrons_per_atom": 5.0, "centre_eV": -2.06, "lower_mark_eV": -3.1, "upper_mark_eV": -1.6}, "Te 5s": {"electrons_per_atom": 1.9, "centre_eV": -11.47, "lower_mark_eV": -13.0, "upper_mark_eV": -11.4}, "Te 5p": {"electrons_per_atom": 5.4, "centre_eV": -3.34, "lower_mark_eV": -3.5, "upper_mark_eV": -2.3}}, "states_at_the_fermi_level_per_eV_per_atom": 0.29, "mean_states_per_eV_per_atom_in_ranges_from_the_fermi_level": {"−1.5 to 0 eV": 0.18, "−0.3 to 0 eV": 0.29, "0 to 0.3 eV": 0.48, "0 to 1.5 eV": 0.88}, "shares_at_the_fermi_level_percent": {"Ba 5d": 70, "Bi 6p": 5, "P 3p": 1, "Te 5p": 1, "Bi 6s": 1, "the rest": 22}, "states_at_the_fermi_level_per_eV_per_atom_of_its_element": {"Ba 5d": 0.34, "Bi 6s": 0.011, "Bi 6p": 0.067, "P 3p": 0.043, "Te 5s": 0.008, "Te 5p": 0.039}}, "structure": {"cell": {"a": 8.131, "b": 9.285, "c": 14.434, "beta": 123.93}, "sites": [["Ba", "4e", 0.0966, 0.0553, 0.2387], ["Ba", "4e", 0.2317, 0.7002, 0.0687], ["Ba", "4e", 0.3833, 0.1757, 0.0689], ["Bi", "4e", 0.2938, 0.0993, 0.748], ["P", "2a", 0, 0, 0], ["Te", "2d", 0.5, 0, 0.5]], "relaxed_in": "r²SCAN+rVV10", "starting_structure": "a calculated one from the Alexandria database"}, "ground_state": {"method": "r²SCAN+rVV10", "program": "our DFT code", "energy_above_hull_meV_per_atom": 86, "magnetic_order": "ferromagnetic", "kind_of_order_is_decided_in_this_method": false}, "notes_on_the_results": {"notes": ["Within 1.5 eV of the Fermi level the density of states, per eV and atom and averaged over about 0.1 eV, is highest (1.43) at the lower end of that range. Unaveraged, it is under 0.002, as in a gap or a very light band, from about −1.33 to −0.68 eV.", "The remaining notes are on the crystal's structure and ground state.", "DFT often gives a metal weak moments that the real one lacks, so this one's may not be real."]}, "run_times": {"this_property": ["Our DFT code, r²SCAN+rVV10 single point with density of states, 2 runs (20 atoms, 60 k-points, 336-point k-mesh for the density of states, spin-polarised): 9.9 to 10 min each on 16 vCPUs (Intel Xeon).", "Of these, the runs added for the analysis of the shells (methods run: r²SCAN+rVV10) used 2.6 vCPU-hours.", "Of these, the runs added for the analysis of the Fermi level (methods run: r²SCAN+rVV10) used 2.8 vCPU-hours.", "A calculation may also rest on runs that weren't added for it."]}}